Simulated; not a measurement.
{"formula": "Sr3Sn2VO9", "space_group": "C2/m", "property": "electronic permittivity and Born charges", "method": {"name": "HSE06 perturbation theory, with the ions held, on the structure from r²SCAN+U (U = 1 eV on V), in its magnetic order and averaged over that order's domains", "program": "dft", "known_error": "In our tests of HSE06 on 15 magnetic insulators, beside four in which it gave no value or didn't finish, the electronic permittivity was typically 6% from the measured one, and no crystal's mean error was much over 10%, except in two compounds of Eu, whose values were 20 and 51% too high."}, "notes": ["The indices and the reflectance, at normal incidence, hold well below the gap and above the vibrations, and the polarisability is by Clausius and Mossotti's relation. A single permittivity is a mean over directions, and the single index and the reflectance follow from the mean electronic permittivity. The principal indices are listed lowest first, and the birefringence is their spread.", "Tensors have x along a and y in the plane of a and b, and a Born tensor is that of the atom at its site's listed position, with a row for each direction of the field. An element's sites are numbered in the structure's order.", "The values leave out spin–orbit coupling.", "The remaining notes are on the crystal's structure and ground state.", "r²SCAN+U can choose the wrong magnetic order, or give one to a crystal that really has none.", "A U can give moments to a compound with one d electron that really has none, as it does the metal SrVO₃, and VO₂, whose ions really pair.", "With a U, an order of the d orbitals can distort a crystal far more than it really does."], "caution": "Some of these results are doubtful; see the notes after them.", "values": {"electronic_permittivity": 4.18, "refractive_index": 2.04, "principal_refractive_indices": [2.023, 2.024, 2.084], "birefringence": 0.061, "reflectance_below_the_gap": 0.118, "electronic_polarisability_Å3_per_formula_unit": 23.5, "electronic_permittivity_tensor": [[4.26, 0, 0.12], [0, 4.1, 0], [0.12, 0, 4.18]], "born_charges_e": [{"site": "Sr1", "mean": 2.6, "tensor": [[2.42, 0, 0.07], [0, 2.46, 0], [-0.15, 0, 2.92]]}, {"site": "Sr2", "mean": 2.54, "tensor": [[2.62, 0, 0.01], [0, 2.59, 0], [0.07, 0, 2.4]]}, {"site": "Sn", "mean": 4.71, "tensor": [[4.74, 0, 0.05], [0, 4.57, 0], [0.23, 0, 4.83]]}, {"site": "V", "mean": 5.67, "tensor": [[6.25, 0, 0.85], [0, 5.29, 0], [0.54, 0, 5.46]]}, {"site": "O1", "mean": -2.35, "tensor": [[-2.67, 0, -0.64], [0, -1.89, 0], [-0.73, 0, -2.49]]}, {"site": "O2", "mean": -2.38, "tensor": [[-2.12, 0.28, 0.21], [0.32, -2.47, -0.49], [0.33, -0.67, -2.55]]}, {"site": "O3", "mean": -2.8, "tensor": [[-3.71, 0, -1.54], [0, -1.77, 0], [-1.41, 0, -2.93]]}, {"site": "O4", "mean": -2.51, "tensor": [[-2.26, -0.77, 0.56], [-0.76, -2.93, 0.91], [0.47, 0.8, -2.34]]}]}, "structure": {"cell": {"a": 9.739, "b": 5.679, "c": 6.921, "beta": 91.02}, "sites": [["Sr", "2a", 0, 0, 0], ["Sr", "4i", 0.3349, 0, 0.3351], ["Sn", "4i", 0.3307, 0, 0.827], ["V", "2c", 0, 0, 0.5], ["O", "2b", 0, 0.5, 0], ["O", "4e", 0.25, 0.25, 0], ["O", "4i", 0.145, 0, 0.6765], ["O", "8j", 0.095, 0.2465, 0.3491]], "relaxed_in": "r²SCAN+U (U = 1 eV on V)", "starting_structure": "a calculated one from the Alexandria database"}, "ground_state": {"method": "r²SCAN+U", "program": "dft", "energy_above_hull_meV_per_atom": 50, "magnetic_order": "antiferromagnetic"}, "notes_on_the_results": {"notes": ["Where the gap without exact exchange is narrow or closed, as it is here, HSE06's electronic permittivity can be far off.", "The structure's stability wasn't tested in HSE06. In r²SCAN+U a vibration at Γ is imaginary, at 68i cm⁻¹.", "The remaining notes are on the crystal's structure and ground state.", "The crystal's relaxation began in space group P-3m1 with 15 atoms in the primitive cell, and didn't keep that symmetry."]}, "run_times": {"this_property": ["HSE06 single point (30 atoms, 24 k-points, spin-polarised): 12 min on 16 vCPUs (Intel Xeon).", "HSE06 DFPT permittivity and Born charges with their ground state (30 atoms, 24 k-points, further k-points of its own for the field's response, spin-polarised): 18 min on 32 vCPUs (Intel Xeon).", "Together these used 13 vCPU-hours."]}}